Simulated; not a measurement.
{"formula": "Bi2Ge3O9", "space_group": "P6_3/m", "property": "Seebeck coefficient against doping and temperature", "of": {"carriers": "holes"}, "method": {"name": "Boltzmann equation at a constant relaxation time, on HSE06's bands with spin–orbit coupling, as our own script fitted them to its levels and r²SCAN's", "program": "The DFT code and BoltzTraP2 26.3.1", "known_error": "In our only tests with gaps over 1 eV in r²SCAN, on three oxides and TiCoSb, whose gaps reach 2.2 eV, it fell short of all 14 measured coefficients, typically by a third. Our checks add no k-points between the lines that a note describes, so a value can occasionally be off by several times what they show, above all where many bands cross near an edge, as in a supercell."}, "notes": ["Each mass is that of one parabolic band with as many holes and the same conductivity or Seebeck coefficient.", "The values without an axis are for grains of all orientations side by side.", "While one sign of carrier conducts, the coefficient depends on how the relaxation time changes with energy, and not on its length. The second set of values has scattering in proportion to the density of states, which in doped crystals missed measurements by more, nearly always falling short, and sometimes had the wrong sign.", "The highest power factor is sought among the dopings of 10¹⁷ to 10²¹ per cm³ that give the coefficient the carriers' own sign, and leave the Fermi level within 0.5 eV of the gap.", "Doping only moves the Fermi level in the static crystal's bands, which is crude at 10²¹ per cm³. Phonon drag and polarons are left out, and whether the crystal can be so doped or so heated isn't calculated.", "The remaining notes are on the crystal's structure and ground state.", "With spin–orbit coupling a gap in r²SCAN is usually too narrow, so it needn't be nearer the real one than the gap without."], "values": {"net_doping_per_cm3": [1e+18, 1e+19, 1e+20, 1e+21], "seebeck_coefficient_microvolt_per_K": {"300 K": [551, 354, 170, 51], "600 K": [645, 447, 254, 93], "900 K": [698, 500, 304, 126]}, "seebeck_coefficient_with_scattering_by_density_of_states_microvolt_per_K": {"300 K": [502, 306, 126, 22], "600 K": [589, 392, 200, 47], "900 K": [641, 443, 248, 79]}, "seebeck_coefficient_by_axis_microvolt_per_K": {"a": {"300 K": [550, 353, 168, 49], "600 K": [642, 444, 251, 89], "900 K": [693, 495, 299, 121]}, "c": {"300 K": [553, 356, 172, null], "600 K": [650, 452, 259, null], "900 K": [705, 507, 311, null]}}, "conductivity_over_relaxation_time_1e18_per_ohm_m_s": {"300 K": [0.017, 0.17, 1.7, 14], "600 K": [0.016, 0.16, 1.6, 14], "900 K": [0.014, 0.14, 1.4, 12]}, "conductivity_over_relaxation_time_by_axis_1e18_per_ohm_m_s": {"a": {"300 K": [0.017, 0.17, 1.6, 14], "600 K": [0.015, 0.15, 1.5, 13], "900 K": [0.014, 0.14, 1.3, 11]}, "c": {"300 K": [0.018, 0.18, 1.8, null], "600 K": [0.017, 0.17, 1.7, null], "900 K": [0.016, 0.16, 1.6, null]}}, "fermi_level_below_the_valence_band_top_eV": {"300 K": [-0.1, -0.04, 0.03, 0.21], "600 K": [-0.26, -0.14, -0.01, 0.19], "900 K": [-0.44, -0.26, -0.08, 0.17]}, "conductivity_mass_in_electron_masses": {"300 K": [1.6, 1.6, 1.7, 1.9], "600 K": [1.8, 1.8, 1.8, 2.1], "900 K": [2.0, 2.0, 2.0, 2.3]}, "seebeck_mass_in_electron_masses": {"300 K": [1.6, 1.6, 1.6, 1.7], "600 K": [1.6, 1.6, 1.6, 1.7], "900 K": [1.6, 1.6, 1.6, 1.6]}, "highest_power_factor_over_relaxation_time_1e10_W_per_m_K2_s": {"300 K": null, "600 K": 13, "900 K": 21}, "doping_at_that_power_factor_per_cm3": {"300 K": null, "600 K": 4e+20, "900 K": 6e+20}, "seebeck_coefficient_at_that_power_factor_microvolt_per_K": {"300 K": null, "600 K": 142, "900 K": 161}, "gap_of_these_bands_eV": 4.37}, "structure": {"cell": {"a": 7.001, "c": 9.904}, "sites": [["Bi", "4f", "1/3", "2/3", 0.0265], ["Ge", "6h", 0.2915, 0.0745, 0.25], ["O", "6h", 0.0662, 0.7999, 0.25], ["O", "12i", 0.0787, 0.6507, 0.603]], "relaxed_in": "r²SCAN", "starting_structure": "a measured one from the Crystallography Open Database"}, "ground_state": {"method": "r²SCAN", "program": "dft", "energy_above_hull_meV_per_atom": 21, "magnetic_order": "none"}, "notes_on_the_results": {"notes": ["The bands are r²SCAN's, corrected by a fit to HSE06's own levels at 36 k-points. Near the edges the fit misses a point that is left out of it by about 3 meV, on average.", "The bands have a gap of 4.37 eV, against a gap of 3.56 eV in r²SCAN with spin–orbit coupling.", "Within 0.3 eV of their top, the valence bands have maxima at Γ (one valley).", "The sums count the calculated bands' states within 1.2 eV of the band edges, with BoltzTraP2's limit on the Fermi function's argument (fd._FD_XMAX) set to 60. For the second set, our script finds the mean squared velocity at each energy in bins of 0.005 meV, on up to eight randomly shifted k-meshes.", "BoltzTraP2 interpolated the bands from 180 k-points that symmetry leaves distinct, and misses further points near the edges by about 1 meV. The crystal's lattice planes lie up to 9.9 Å apart, so each k-point near a band edge was put on a line of 16 across the zone, at right angles to those planes. As a check, the sums were repeated with lines of half as many, and with a Fourier series that is smoother from one line to the next, each time with other random shifts. That changes the given tables of Seebeck coefficients and conductivities by 4% or less, with a coefficient's size taken as at least 86 μV/K and at most 500. Any that it changes by over 5%, or doesn't give, is null, as is an axis's coefficient wherever its conductivity is. So is any mass or power factor that rests on one, or itself changes by over 10%, or whose best doping isn't settled.", "The remaining notes are on the crystal's structure and ground state.", "Without spin–orbit coupling, a wide gap in r²SCAN of an oxide of Bi is typically within about 10% of the measured edge of absorption."]}, "run_times": {"this_property": ["r²SCAN+SOC single point with band energies, 7 runs (28 atoms, 48 k-points): from 18 s (bands at 6 k-points) to 2.6 min (bands at 43 k-points) on 16 vCPUs, summing to 9.3 min.", "Gaussian-process model of a hybrid's correction to the bands, 3 runs: 1 s each on 4 vCPUs (AMD EPYC), summing to 3 s.", "HSE06+SOC single point with band energies, 5 runs (28 atoms, 18 k-points, bands at 6 k-points, light settings): 4.3 to 5.3 min each on 16 vCPUs (AMD EPYC), summing to 23 min.", "BoltzTraP2, band interpolation and Boltzmann transport, 3 runs (28 atoms, 11 bands): from 8 s (100 irreducible k-points) to 11 s (180 irreducible k-points) on 4 vCPUs (AMD EPYC), summing to 28 s.", "BoltzTraP2, band interpolation and search for valleys (28 atoms, 11 bands, 56 irreducible k-points): 3 s on 4 vCPUs (AMD EPYC).", "Together these used 8.7 vCPU-hours."]}}